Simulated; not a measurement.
{"material": "Pt₂Si on ZnO(10-10)", "family": "contacts to zinc oxide and gallium oxide", "design": {"semiconductor": "ZnO", "face": "(10-10)", "contact": "Pt2Si"}, "name": "Pt₂Si on ZnO(10-10)", "semiconductor": "ZnO", "semiconductor_face": "(10-10)", "contact": "Pt2Si", "contact_structure": "ThH₂ type", "contact_space_group": "I4/mmm", "spin": "none, so any magnetic order is left out", "terminating_element": null, "segregated_element": null, "method": "Periodic cells of alternating semiconductor and contact, each with two interfaces and its own orientation of the contact, which takes the strain. The learned potential PET-MAD chose each cell's endings and arrangement. Our DFT code then relaxed all but the semiconductor's middle in r²SCAN (PAW, 480 eV). A barrier joins r²SCAN's Fermi level to the bulk's HSE06 band edges through the electrostatic potential in that middle, with spin–orbit coupling in the valence edge. It and the interface energy are means of the cell's two interfaces. The interface energy is against the bulk semiconductor and the strained contact, whose strain energy is the learned potential's, at the chemical potentials given, which are in the middle of any range that is left free, and against the pure element for any added atoms. That with no reservoir has each cell at the potentials that favour it least, of those that the two crystals allow. A relaxation has settled once its forces are under 0.12 eV/Å and the next step promises under 0.03 eV, or once they are under 0.35 eV/Å and two steps have gained under 0.03 eV.", "check_against_measurements": {"summary": "This method failed its comparison with measurements on such contacts. Against published electron barriers of 28 contacts on ZnO and β-Ga₂O₃, it was 0.57 eV off (root mean square), and 0.28 eV too low on average. The difference between two contacts was 0.75 eV off, which is worse than the 0.25 eV of predicting none, as it makes barriers vary with the metal far more than measured ones do. Compounds and interface energies are unchecked. That comparison came before the search was made to favour stoichiometric faces, and a rerun of most of its cases was still worse than predicting none. The calculated gaps of ZnO and β-Ga₂O₃ are only 2.50 and 4.19 eV, against a measured 3.35 (as quoted in Allen's thesis, University of Canterbury, 2008) and 4.88 (as quoted by Mock et al., Physical Review B 96, 245205, 2017), so hole barriers are probably too low. So these values are this method's, and aren't known to be a real contact's.", "properties": {}}, "notes": ["every interface is clean and at 0 K; the search lets the outer 3 to 4 Å of each crystal mix, which for a reactive metal can take up most or all of the contact, as that may be only 11 Å thick", "the search is short and can miss the lowest arrangement, and the barriers have no image lowering or band bending", "the k-mesh is shifted to leave out the zone's centre, so states at a band's very edge aren't sampled; a negative barrier means that the Fermi level lies in the band, and its size is rough", "VASP supplied the band edges' small steps from the k-mesh to the true extrema, and the spin–orbit shift", "in choosing the cells, any more or less O than a stoichiometric face has was priced at whichever end of the semiconductor's range of chemical potentials favours it least"], "caution": "Some of these results are doubtful; see the notes after them.", "electron_barrier_eV": -0.06, "hole_barrier_eV": 2.56, "hse06_band_gap_eV": 2.5, "interface_energy_J_per_m2": 0.98, "interface_energy_with_no_reservoir_J_per_m2": 1.35, "values_are": "means over the cells", "cells_without_a_result": 0, "barrier_standard_error_eV": 0.22, "barrier_standard_error_is": "from the difference between a cell's two interfaces", "chemical_potentials_against_the_elements_eV": {"Zn": -1.64, "O": -1.64, "Pt": -0.58, "Si": -1.16}, "cells": [{"contact_face": "(110)", "contact_strains_percent": [4.7, -2.8], "area_angstrom2": 67.7, "formula": "O64Pt32Si19Zn64", "electron_barrier_eV": -0.12, "hole_barrier_eV": 2.62, "interface_energy_J_per_m2": 1.04, "rough_electron_barriers_at_the_semiconductors_upper_and_lower_faces_from_the_field_in_its_middle_eV": [0.2, -0.44], "k_mesh": [4, 2, 1], "largest_force_eV_per_angstrom": 0.079, "relaxation_settled": true, "thickest_mixed_layer_angstrom": 0.0, "contact_atoms": 51, "contact_atoms_over_3.6_angstrom_from_the_semiconductors": 28, "structure_from_the_learned_potential": {"lattice_angstrom": [[3.239, 5.226, 0.0], [-9.716, 5.226, 0.0], [4.859, 0.06, 34.54]], "species": ["Si", "Si", "Si", "Si", "Pt", "Pt", "Pt", "Pt", "Pt", "Pt", "Pt", "Pt", "Si", "Si", "Si", "Si", "Zn", "Zn", "Zn", "O", "Zn", "O", "O", "O", "O", "O", "O", "O", "Zn", "Zn", "Zn", "Zn", "Zn", "Zn", "Zn", "O", "O", "O", "O", "Zn", "O", "O", "O", "O", "Zn", "Zn", "Zn", "Zn", "Zn", "O", "Zn", "O", "Zn", "O", "Zn", "O", "Zn", "O", "Zn", "O", "Zn", "O", "Zn", "O", "Zn", "O", "Zn", "O", "Zn", "O", "Zn", "O", "Zn", "O", "Zn", "O", "Zn", "O", "Zn", "O", "Zn", "O", "Zn", "O", "Zn", "O", "Zn", "O", "Zn", "O", "Zn", "O", "Zn", "O", "Zn", "O", "Zn", "O", "Zn", "O", "Zn", "O", "Zn", "O", "Zn", "O", "Zn", "O", "Zn", "O", "Zn", "O", "Zn", "Zn", "Zn", "Zn", "O", "O", "O", "O", "O", "O", "Zn", "O", "Zn", "O", "Zn", "Zn", "Zn", "Zn", "Zn", "Zn", "O", "O", "O", "O", "O", "O", "Zn", "O", "Zn", "O", "Zn", "Zn", "Si", "Si", "Si", "Pt", "Pt", "Pt", "Pt", "Pt", "Pt", "Pt", "Pt", "Si", "Si", "Si", "Si", "Pt", "Pt", "Pt", "Pt", "Pt", "Pt", "Pt", "Pt", "Si", "Si", "Si", "Si", "Pt", "Pt", "Pt", "Pt", "Pt", "Pt", "Pt", "Pt"], "cartesian_positions_angstrom": [[-4.827, 2.988, -14.529], [-5.569, 6.878, -14.607], [-0.766, 4.34, -14.566], [0.056, 0.369, -14.497], [-0.264, 2.477, -13.186], [-6.136, 8.692, -13.194], [-2.73, 4.016, -13.011], [-5.343, 4.938, -12.933], [-3.591, 7.288, -13.085], [-1.01, 6.336, -12.895], [1.406, 5.116, -12.89], [-7.809, 6.066, -12.851], [-2.132, 2.068, -11.884], [-4.278, 9.115, -11.881], [1.652, 2.98, -11.881], [-4.792, 3.03, -11.757], [-1.76, 5.192, -10.723], [-4.838, 5.558, -10.564], [1.566, 5.213, -10.296], [-1.862, 2.542, -10.289], [-8.039, 5.776, -10.27], [-4.594, 8.813, -10.237], [1.62, 3.086, -10.172], [-4.815, 3.131, -10.113], [-3.226, 5.804, -9.463], [-0.196, 5.475, -9.387], [-6.321, 6.068, -9.342], [-0.033, 0.547, -9.324], [-6.254, 8.034, -9.316], [-0.154, 2.546, -9.277], [-3.228, 7.742, -9.214], [-3.399, 2.198, -9.085], [-3.245, 5.154, -7.564], [-6.428, 5.266, -7.517], [-0.057, 5.094, -7.425], [-6.44, 8.495, -7.458], [-3.23, 8.502, -7.456], [-3.257, 3.17, -7.45], [-0.031, 3.124, -7.455], [-6.468, 10.47, -7.403], [-1.664, 5.82, -6.572], [1.566, 5.793, -6.558], [-8.054, 5.85, -6.563], [-4.808, 5.85, -6.573], [-8.061, 7.824, -6.539], [-4.836, 7.828, -6.499], [-1.655, 7.802, -6.478], [-1.653, 2.542, -6.474], [-1.626, 5.233, -4.657], [-1.619, 3.252, -4.675], [1.617, 5.213, -4.637], [1.62, 3.238, -4.695], [-4.856, 5.243, -4.671], [-4.858, 3.258, -4.67], [-8.09, 5.238, -4.659], [-4.858, 8.483, -4.672], [-3.239, 2.62, -3.74], [0.0, 5.866, -3.74], [0.0, 2.62, -3.74], [0.0, 0.64, -3.74], [-3.239, 7.846, -3.74], [-3.239, 5.866, -3.74], [-6.478, 7.846, -3.74], [-6.478, 5.866, -3.74], [0.0, 5.233, -1.87], [0.0, 3.253, -1.87], [0.0, 0.008, -1.87], [-6.478, 8.479, -1.87], [-3.239, 5.233, -1.87], [-3.239, 3.253, -1.87], [-6.478, 5.233, -1.87], [-3.239, 8.479, -1.87], [-1.619, 2.62, -0.935], [1.619, 5.866, -0.935], [1.619, 2.62, -0.935], [-8.097, 5.866, -0.935], [-4.858, 2.62, -0.935], [-1.619, 5.866, -0.935], [-4.858, 7.846, -0.935], [-4.858, 5.866, -0.935], [1.619, 5.233, 0.935], [1.619, 3.253, 0.935], [-8.097, 5.233, 0.935], [-4.858, 8.479, 0.935], [-1.619, 5.233, 0.935], [-1.619, 3.253, 0.935], [-4.858, 5.233, 0.935], [-4.858, 3.253, 0.935], [0.0, 2.62, 1.87], [0.0, 0.64, 1.87], [-6.478, 7.846, 1.87], [-6.478, 5.866, 1.87], [-3.239, 2.62, 1.87], [0.0, 5.866, 1.87], [-3.239, 7.846, 1.87], [-3.239, 5.866, 1.87], [0.0, 0.008, 3.74], [-6.478, 8.479, 3.74], [-6.478, 5.233, 3.74], [-3.239, 8.479, 3.74], [0.0, 5.233, 3.74], [0.0, 3.253, 3.74], [-3.239, 5.233, 3.74], [-3.239, 3.253, 3.74], [1.625, 2.633, 4.673], [-8.102, 5.877, 4.662], [-4.856, 7.853, 4.672], [-4.859, 5.872, 4.655], [-1.621, 2.606, 4.652], [1.621, 5.853, 4.697], [-4.864, 2.625, 4.664], [-1.615, 5.868, 4.66], [-1.626, 5.181, 6.479], [-4.888, 5.223, 6.492], [-8.094, 5.217, 6.497], [1.652, 5.234, 6.559], [-4.891, 3.24, 6.55], [-4.825, 8.468, 6.558], [1.653, 3.259, 6.565], [-1.649, 3.202, 6.556], [-3.23, 5.82, 7.404], [-6.499, 5.886, 7.427], [0.015, 2.636, 7.431], [-0.02, 5.801, 7.469], [-3.29, 2.558, 7.446], [0.037, 0.662, 7.493], [-6.437, 7.865, 7.51], [-3.236, 7.802, 7.534], [-3.431, 5.017, 9.148], [-6.421, 5.176, 9.239], [-0.145, 5.222, 9.292], [-9.458, 5.34, 9.336], [-0.024, 3.224, 9.331], [-6.326, 8.623, 9.346], [-3.407, 3.003, 9.367], [-3.25, 8.445, 9.415], [-4.856, 5.815, 10.08], [1.639, 5.764, 10.172], [1.682, 3.115, 10.261], [-7.853, 6.178, 10.289], [-1.681, 2.701, 10.272], [-1.836, 5.237, 10.325], [-4.809, 7.715, 10.413], [-4.992, 2.952, 10.67], [1.662, 5.648, 11.857], [-7.412, 6.456, 11.9], [-2.21, 4.836, 11.898], [1.886, 3.489, 12.836], [-1.809, 2.584, 12.874], [-5.409, 7.485, 12.89], [-4.21, 3.859, 12.89], [-2.726, 6.8, 13.053], [-6.857, 4.577, 13.12], [0.356, 0.902, 13.167], [-0.268, 5.174, 13.163], [-5.631, 9.433, 14.471], [-0.727, 7.121, 14.452], [-4.78, 5.687, 14.337], [0.054, 3.046, 14.473], [2.063, 3.664, 15.77], [-6.846, 4.98, 15.915], [-2.761, 6.356, 15.881], [-1.957, 2.429, 15.767], [-0.342, 5.038, 15.933], [0.447, 1.061, 15.94], [-5.237, 7.53, 15.829], [-4.377, 3.8, 15.811], [-2.373, 4.381, 17.233], [1.674, 5.65, 17.212], [-7.24, 6.957, 17.257], [-3.191, 8.273, 17.282], [-0.389, 4.964, 18.681], [0.484, 1.12, 18.686], [-5.218, 7.62, 18.573], [-4.393, 3.708, 18.553], [-2.799, 6.304, 18.755], [-1.964, 2.373, 18.586], [2.066, 3.718, 18.636], [-6.81, 5.022, 18.755]]}, "structure_relaxed_in_r2scan": {"lattice_angstrom": [[3.239, 5.226, 0.0], [-9.716, 5.226, 0.0], [4.858, 0.052, 34.534]], "species": ["Si", "Si", "Si", "Si", "Pt", "Pt", "Pt", "Pt", "Pt", "Pt", "Pt", "Pt", "Si", "Si", "Si", "Si", "Zn", "Zn", "Zn", "O", "Zn", "O", "O", "O", "O", "O", "O", "O", "Zn", "Zn", "Zn", "Zn", "Zn", "Zn", "Zn", "O", "O", "O", "O", "Zn", "O", "O", "O", "O", "Zn", "Zn", "Zn", "Zn", "Zn", "O", "Zn", "O", "Zn", "O", "Zn", "O", "Zn", "O", "Zn", "O", "Zn", "O", "Zn", "O", "Zn", "O", "Zn", "O", "Zn", "O", "Zn", "O", "Zn", "O", "Zn", "O", "Zn", "O", "Zn", "O", "Zn", "O", "Zn", "O", "Zn", "O", "Zn", "O", "Zn", "O", "Zn", "O", "Zn", "O", "Zn", "O", "Zn", "O", "Zn", "O", "Zn", "O", "Zn", "O", "Zn", "O", "Zn", "O", "Zn", "O", "Zn", "O", "Zn", "Zn", "Zn", "Zn", "O", "O", "O", "O", "O", "O", "Zn", "O", "Zn", "O", "Zn", "Zn", "Zn", "Zn", "Zn", "Zn", "O", "O", "O", "O", "O", "O", "Zn", "O", "Zn", "O", "Zn", "Zn", "Si", "Si", "Si", "Pt", "Pt", "Pt", "Pt", "Pt", "Pt", "Pt", "Pt", "Si", "Si", "Si", "Si", "Pt", "Pt", "Pt", "Pt", "Pt", "Pt", "Pt", "Pt", "Si", "Si", "Si", "Si", "Pt", "Pt", "Pt", "Pt", "Pt", "Pt", "Pt", "Pt"], "cartesian_positions_angstrom": [[-4.812, 3.012, -14.537], [-5.575, 6.898, -14.602], [-0.771, 4.35, -14.567], [0.059, 0.383, -14.465], [-0.232, 2.509, -13.172], [-6.155, 8.689, -13.168], [-2.71, 4.023, -13.003], [-5.298, 4.967, -12.931], [-3.574, 7.357, -13.106], [-0.999, 6.378, -12.911], [1.376, 5.103, -12.888], [-7.764, 6.096, -12.828], [-2.115, 2.082, -11.907], [-4.297, 9.123, -11.874], [1.653, 2.993, -11.847], [-4.814, 3.046, -11.75], [-1.791, 5.204, -10.766], [-4.831, 5.537, -10.557], [1.557, 5.248, -10.314], [-1.862, 2.504, -10.285], [-8.033, 5.783, -10.281], [-4.601, 8.832, -10.217], [1.619, 3.108, -10.152], [-4.821, 3.164, -10.093], [-3.229, 5.818, -9.457], [-0.215, 5.472, -9.398], [-6.314, 6.081, -9.339], [-0.026, 0.552, -9.333], [-6.25, 8.045, -9.326], [-0.158, 2.555, -9.294], [-3.233, 7.752, -9.223], [-3.413, 2.202, -9.105], [-3.245, 5.151, -7.578], [-6.426, 5.266, -7.531], [-0.064, 5.092, -7.45], [-6.44, 8.501, -7.456], [-3.234, 8.503, -7.45], [-3.258, 3.167, -7.454], [-0.035, 3.122, -7.459], [-6.467, 10.475, -7.422], [-1.665, 5.821, -6.571], [1.561, 5.792, -6.565], [-8.052, 5.854, -6.564], [-4.806, 5.849, -6.57], [-8.062, 7.827, -6.547], [-4.838, 7.827, -6.503], [-1.654, 7.803, -6.484], [-1.656, 2.541, -6.48], [-1.627, 5.233, -4.67], [-1.62, 3.251, -4.669], [1.617, 5.214, -4.653], [1.619, 3.239, -4.69], [-4.855, 5.242, -4.681], [-4.859, 3.258, -4.664], [-8.089, 5.238, -4.672], [-4.858, 8.483, -4.666], [-3.239, 2.62, -3.74], [0.0, 5.866, -3.74], [0.0, 2.62, -3.74], [0.0, 0.64, -3.74], [-3.239, 7.846, -3.74], [-3.239, 5.866, -3.74], [-6.478, 7.846, -3.74], [-6.478, 5.866, -3.74], [0.0, 5.233, -1.87], [0.0, 3.253, -1.87], [0.0, 0.008, -1.87], [-6.478, 8.479, -1.87], [-3.239, 5.233, -1.87], [-3.239, 3.253, -1.87], [-6.478, 5.233, -1.87], [-3.239, 8.479, -1.87], [-1.619, 2.62, -0.935], [1.619, 5.866, -0.935], [1.619, 2.62, -0.935], [-8.097, 5.866, -0.935], [-4.858, 2.62, -0.935], [-1.619, 5.866, -0.935], [-4.858, 7.846, -0.935], [-4.858, 5.866, -0.935], [1.619, 5.233, 0.935], [1.619, 3.253, 0.935], [-8.097, 5.233, 0.935], [-4.858, 8.479, 0.935], [-1.619, 5.233, 0.935], [-1.619, 3.253, 0.935], [-4.858, 5.233, 0.935], [-4.858, 3.253, 0.935], [0.0, 2.62, 1.87], [0.0, 0.64, 1.87], [-6.478, 7.846, 1.87], [-6.478, 5.866, 1.87], [-3.239, 2.62, 1.87], [0.0, 5.866, 1.87], [-3.239, 7.846, 1.87], [-3.239, 5.866, 1.87], [0.0, 0.008, 3.74], [-6.478, 8.479, 3.74], [-6.478, 5.233, 3.74], [-3.239, 8.479, 3.74], [0.0, 5.233, 3.74], [0.0, 3.253, 3.74], [-3.239, 5.233, 3.74], [-3.239, 3.253, 3.74], [1.628, 2.631, 4.69], [-8.104, 5.876, 4.651], [-4.856, 7.846, 4.686], [-4.859, 5.867, 4.65], [-1.621, 2.603, 4.665], [1.62, 5.851, 4.693], [-4.866, 2.625, 4.68], [-1.613, 5.868, 4.649], [-1.617, 5.172, 6.48], [-4.891, 5.225, 6.51], [-8.103, 5.206, 6.499], [1.657, 5.233, 6.573], [-4.894, 3.237, 6.551], [-4.829, 8.459, 6.557], [1.655, 3.26, 6.564], [-1.649, 3.194, 6.558], [-3.217, 5.808, 7.382], [-6.515, 5.891, 7.397], [0.02, 2.638, 7.454], [-0.019, 5.794, 7.47], [-3.298, 2.552, 7.467], [0.039, 0.666, 7.493], [-6.434, 7.858, 7.549], [-3.24, 7.781, 7.562], [-3.438, 4.987, 9.15], [-6.438, 5.18, 9.238], [-0.144, 5.235, 9.313], [-9.452, 5.362, 9.36], [-0.018, 3.228, 9.343], [-6.332, 8.653, 9.352], [-3.424, 2.974, 9.382], [-3.257, 8.462, 9.406], [-4.857, 5.901, 9.916], [1.639, 5.779, 10.163], [1.684, 3.134, 10.282], [-7.851, 6.216, 10.263], [-1.689, 2.726, 10.295], [-1.84, 5.177, 10.304], [-4.801, 7.73, 10.454], [-5.045, 2.972, 10.719], [1.663, 5.663, 11.843], [-7.402, 6.464, 11.883], [-2.197, 4.845, 11.902], [1.937, 3.503, 12.841], [-1.845, 2.588, 12.884], [-5.377, 7.47, 12.912], [-4.222, 3.897, 12.91], [-2.702, 6.8, 12.994], [-6.851, 4.612, 13.08], [0.348, 0.914, 13.13], [-0.24, 5.183, 13.139], [-5.61, 9.445, 14.445], [-0.735, 7.124, 14.437], [-4.772, 5.694, 14.369], [0.053, 3.052, 14.463], [2.071, 3.672, 15.752], [-6.855, 4.97, 15.898], [-2.751, 6.381, 15.859], [-1.961, 2.446, 15.76], [-0.342, 5.046, 15.917], [0.451, 1.071, 15.919], [-5.232, 7.551, 15.838], [-4.38, 3.799, 15.823], [-2.367, 4.388, 17.227], [1.675, 5.662, 17.176], [-7.249, 6.969, 17.248], [-3.193, 8.278, 17.283], [-0.37, 4.986, 18.671], [0.468, 1.122, 18.682], [-5.212, 7.618, 18.585], [-4.406, 3.725, 18.57], [-2.793, 6.298, 18.766], [-1.98, 2.374, 18.6], [2.078, 3.737, 18.643], [-6.819, 5.046, 18.76]]}}, {"contact_face": "(101)", "contact_strains_percent": [2.9, -6.6], "area_angstrom2": 67.7, "formula": "O64Pt43Si24Zn64", "electron_barrier_eV": -0.09, "hole_barrier_eV": 2.59, "interface_energy_J_per_m2": 0.91, "rough_electron_barriers_at_the_semiconductors_upper_and_lower_faces_from_the_field_in_its_middle_eV": [0.05, -0.23], "k_mesh": [4, 4, 1], "largest_force_eV_per_angstrom": 0.061, "relaxation_settled": true, "thickest_mixed_layer_angstrom": 0.0, "contact_atoms": 67, "contact_atoms_over_3.6_angstrom_from_the_semiconductors": 44, "structure_from_the_learned_potential": {"lattice_angstrom": [[-6.478, 0.0, 0.0], [-3.239, -10.451, 0.0], [-1.922, 3.042, 37.771]], "species": ["Pt", "Pt", "Pt", "Pt", "Pt", "Pt", "Pt", "Pt", "Pt", "Pt", "Si", "Pt", "Si", "Si", "Si", "Si", "Zn", "Zn", "O", "O", "Zn", "O", "Zn", "O", "O", "Zn", "O", "O", "Zn", "Zn", "O", "Zn", "O", "Zn", "O", "O", "Zn", "Zn", "Zn", "O", "O", "O", "O", "O", "Zn", "Zn", "Zn", "Zn", "Zn", "O", "Zn", "O", "Zn", "O", "Zn", "O", "Zn", "O", "Zn", "O", "Zn", "O", "Zn", "O", "Zn", "O", "Zn", "O", "Zn", "O", "Zn", "O", "Zn", "O", "Zn", "O", "Zn", "O", "Zn", "O", "Zn", "O", "Zn", "O", "Zn", "O", "Zn", "O", "Zn", "O", "Zn", "O", "Zn", "O", "Zn", "O", "Zn", "O", "Zn", "O", "Zn", "O", "Zn", "O", "Zn", "O", "Zn", "O", "Zn", "O", "Zn", "O", "Zn", "Zn", "Zn", "Zn", "O", "O", "O", "O", "O", "O", "O", "Zn", "Zn", "O", "Zn", "Zn", "Zn", "Zn", "Zn", "O", "O", "Zn", "O", "O", "O", "O", "O", "O", "Zn", "Zn", "Zn", "Zn", "Si", "Si", "Si", "Si", "Pt", "Pt", "Pt", "Pt", "Pt", "Pt", "Pt", "Pt", "Pt", "Pt", "Pt", "Pt", "Si", "Si", "Si", "Si", "Si", "Pt", "Pt", "Pt", "Pt", "Pt", "Pt", "Pt", "Pt", "Pt", "Pt", "Si", "Si", "Si", "Si", "Si", "Pt", "Pt", "Pt", "Pt", "Pt", "Pt", "Pt", "Pt", "Pt", "Pt", "Si", "Si", "Si", "Si", "Si"], "cartesian_positions_angstrom": [[-1.621, -4.914, -14.94], [-4.954, -2.939, -14.788], [-4.968, -6.996, -14.676], [-8.268, -9.216, -14.596], [-1.851, -0.705, -14.415], [-2.8, -3.27, -13.1], [-2.811, -6.433, -13.027], [-5.879, -1.017, -13.0], [-6.208, -9.055, -12.734], [-5.224, -4.945, -12.717], [-7.542, -4.852, -12.61], [-3.482, -9.062, -12.377], [-1.361, -1.819, -12.132], [-4.767, -2.721, -11.963], [-4.928, -7.223, -11.909], [-8.004, -7.949, -11.825], [-4.977, 0.03, -10.637], [-4.93, -10.104, -10.497], [-1.516, -1.823, -10.448], [-4.772, -2.221, -10.318], [-1.694, -5.261, -10.316], [-8.022, -7.355, -10.213], [-4.937, -5.046, -10.216], [-4.924, -7.127, -10.18], [-6.587, -9.944, -9.424], [-3.082, -2.633, -9.351], [-3.232, -4.613, -9.321], [-3.261, -9.916, -9.344], [-6.486, -2.606, -9.308], [-3.268, -7.962, -9.296], [-6.599, -4.576, -9.279], [-6.457, -7.994, -9.178], [-3.201, -2.021, -7.525], [-3.263, -0.04, -7.506], [-3.24, -7.239, -7.494], [-6.466, -2.007, -7.486], [-6.487, -0.022, -7.464], [-3.242, -5.255, -7.433], [-6.498, -5.241, -7.413], [-6.478, -7.224, -7.429], [-4.885, -9.844, -6.571], [-8.099, -9.848, -6.554], [-4.862, -4.606, -6.547], [-1.638, -4.606, -6.52], [-4.83, -2.627, -6.546], [-1.604, -2.63, -6.512], [-8.112, -7.872, -6.505], [-4.847, -7.866, -6.501], [-1.621, -5.227, -4.636], [-8.098, -7.205, -4.678], [-4.858, -5.216, -4.65], [-4.856, -7.198, -4.676], [-8.096, -10.453, -4.655], [-4.855, -1.985, -4.701], [-4.861, -10.442, -4.663], [-1.618, -1.972, -4.683], [-3.239, -7.831, -3.74], [-3.239, -9.811, -3.74], [-6.478, -7.831, -3.74], [-6.478, -9.811, -3.74], [-6.478, -2.605, -3.74], [-6.478, -4.585, -3.74], [-3.239, -2.605, -3.74], [-3.239, -4.585, -3.74], [-6.478, -5.218, -1.87], [-6.478, -7.198, -1.87], [-3.239, -5.218, -1.87], [-3.239, -7.198, -1.87], [-6.478, -10.444, -1.87], [-3.239, -1.973, -1.87], [-3.239, -10.444, -1.87], [-6.478, -1.973, -1.87], [-8.097, -7.831, -0.935], [-8.097, -9.811, -0.935], [-4.858, -7.831, -0.935], [-4.858, -9.811, -0.935], [-4.858, -2.605, -0.935], [-4.858, -4.585, -0.935], [-1.619, -2.605, -0.935], [-1.619, -4.585, -0.935], [-4.858, -5.218, 0.935], [-4.858, -7.198, 0.935], [-1.619, -5.218, 0.935], [-8.097, -7.198, 0.935], [-4.858, -10.444, 0.935], [-1.619, -1.973, 0.935], [-8.097, -10.444, 0.935], [-4.858, -1.973, 0.935], [-6.478, -7.831, 1.87], [-6.478, -9.811, 1.87], [-3.239, -7.831, 1.87], [-3.239, -9.811, 1.87], [-3.239, -2.605, 1.87], [-3.239, -4.585, 1.87], [-6.478, -2.605, 1.87], [-6.478, -4.585, 1.87], [-3.239, -5.218, 3.74], [-3.239, -7.198, 3.74], [-6.478, -5.218, 3.74], [-6.478, -7.198, 3.74], [-3.239, -10.444, 3.74], [-6.478, -1.973, 3.74], [-6.478, -10.444, 3.74], [-3.239, -1.973, 3.74], [-4.857, -7.808, 4.687], [-4.857, -9.788, 4.626], [-8.098, -7.814, 4.686], [-8.097, -9.797, 4.642], [-1.619, -2.618, 4.647], [-1.619, -4.598, 4.7], [-4.858, -2.609, 4.658], [-4.861, -4.592, 4.699], [-1.604, -0.014, 6.436], [-4.854, -0.007, 6.465], [-8.099, -5.251, 6.544], [-4.879, -5.244, 6.541], [-1.614, -1.996, 6.533], [-4.857, -1.994, 6.551], [-4.852, -7.213, 6.588], [-8.104, -7.22, 6.588], [-6.456, -9.796, 7.345], [-3.241, -9.799, 7.37], [-3.251, -4.624, 7.499], [-3.229, -2.646, 7.454], [-6.481, -2.661, 7.453], [-6.49, -4.639, 7.547], [-6.477, -7.816, 7.54], [-3.24, -7.82, 7.566], [-3.15, -0.108, 9.084], [-6.485, -0.121, 9.113], [-3.283, -5.257, 9.315], [-3.183, -2.044, 9.33], [-6.5, -2.063, 9.323], [-6.501, -5.25, 9.397], [-6.476, -7.214, 9.426], [-3.235, -7.213, 9.473], [-8.046, -9.878, 9.955], [-4.829, -9.87, 10.118], [-4.843, -4.43, 10.347], [-1.72, -4.566, 10.398], [-4.833, -2.334, 10.438], [-8.075, -7.722, 10.596], [-1.6, -2.428, 10.561], [-4.851, -7.656, 10.64], [-8.025, -10.311, 11.571], [-4.824, -10.273, 11.749], [-4.885, -4.71, 12.01], [-1.767, -5.134, 11.994], [-6.384, -1.336, 12.414], [-6.376, -6.454, 12.514], [-3.22, -1.353, 12.516], [-3.116, -9.024, 12.735], [-6.518, -9.003, 12.764], [-3.498, -6.456, 12.832], [-6.715, -3.814, 13.192], [-3.344, -3.837, 13.542], [-4.764, 0.046, 14.64], [-7.932, -6.093, 14.742], [-1.44, -1.864, 14.684], [-4.757, -8.09, 14.746], [-0.454, 0.24, 15.437], [-3.706, -2.037, 15.264], [-6.827, -4.01, 15.585], [-3.736, -5.942, 15.33], [-6.974, -8.231, 15.38], [-2.612, -8.113, 16.38], [-5.869, -10.281, 16.328], [-5.806, -1.944, 16.339], [-2.658, -4.017, 16.349], [-5.821, -6.052, 16.405], [-3.612, -10.214, 17.952], [-3.587, -1.912, 17.929], [-6.836, -3.988, 18.022], [-3.621, -6.073, 18.033], [-6.846, -8.175, 17.989], [-5.769, -1.868, 18.795], [-2.572, -3.999, 18.845], [-5.803, -6.085, 18.902], [-2.557, -8.145, 18.878], [-5.798, -10.26, 18.81], [-7.988, -10.221, 19.684], [-1.492, -1.912, 19.645], [-4.741, -3.992, 19.75], [-7.984, -6.086, 19.759], [-4.753, -8.141, 19.757], [-5.716, -1.872, 21.238], [-2.502, -4.036, 21.358], [-5.8, -6.084, 21.436], [-2.521, -8.149, 21.411], [-5.737, -10.246, 21.28], [-4.669, -4.039, 22.294], [-7.973, -6.066, 22.402], [-4.8, -8.208, 22.273], [-7.895, -10.181, 22.208], [-1.362, -1.941, 22.158]]}, "structure_relaxed_in_r2scan": {"lattice_angstrom": [[-6.478, 0.0, 0.0], [-3.239, -10.451, 0.0], [-1.734, 3.051, 37.74]], "species": ["Pt", "Pt", "Pt", "Pt", "Pt", "Pt", "Pt", "Pt", "Pt", "Pt", "Si", "Pt", "Si", "Si", "Si", "Si", "Zn", "Zn", "O", "O", "Zn", "O", "Zn", "O", "O", "Zn", "O", "O", "Zn", "Zn", "O", "Zn", "O", "Zn", "O", "O", "Zn", "Zn", "Zn", "O", "O", "O", "O", "O", "Zn", "Zn", "Zn", "Zn", "Zn", "O", "Zn", "O", "Zn", "O", "Zn", "O", "Zn", "O", "Zn", "O", "Zn", "O", "Zn", "O", "Zn", "O", "Zn", "O", "Zn", "O", "Zn", "O", "Zn", "O", "Zn", "O", "Zn", "O", "Zn", "O", "Zn", "O", "Zn", "O", "Zn", "O", "Zn", "O", "Zn", "O", "Zn", "O", "Zn", "O", "Zn", "O", "Zn", "O", "Zn", "O", "Zn", "O", "Zn", "O", "Zn", "O", "Zn", "O", "Zn", "O", "Zn", "O", "Zn", "Zn", "Zn", "Zn", "O", "O", "O", "O", "O", "O", "O", "Zn", "Zn", "O", "Zn", "Zn", "Zn", "Zn", "Zn", "O", "O", "Zn", "O", "O", "O", "O", "O", "O", "Zn", "Zn", "Zn", "Zn", "Si", "Si", "Si", "Si", "Pt", "Pt", "Pt", "Pt", "Pt", "Pt", "Pt", "Pt", "Pt", "Pt", "Pt", "Pt", "Si", "Si", "Si", "Si", "Si", "Pt", "Pt", "Pt", "Pt", "Pt", "Pt", "Pt", "Pt", "Pt", "Pt", "Si", "Si", "Si", "Si", "Si", "Pt", "Pt", "Pt", "Pt", "Pt", "Pt", "Pt", "Pt", "Pt", "Pt", "Si", "Si", "Si", "Si", "Si"], "cartesian_positions_angstrom": [[-1.752, -4.909, -14.934], [-5.032, -2.915, -14.769], [-5.063, -7.012, -14.671], [-8.306, -9.18, -14.613], [-1.857, -0.715, -14.518], [-2.814, -3.172, -13.112], [-2.838, -6.526, -13.084], [-5.902, -0.991, -13.011], [-6.146, -9.036, -12.794], [-5.261, -4.917, -12.749], [-7.621, -4.848, -12.596], [-3.424, -9.069, -12.194], [-1.393, -1.73, -12.141], [-4.785, -2.695, -11.978], [-4.924, -7.192, -11.958], [-7.929, -7.909, -11.874], [-5.018, 0.027, -10.604], [-4.956, -10.09, -10.452], [-1.526, -1.78, -10.432], [-4.778, -2.193, -10.326], [-1.594, -5.2, -10.306], [-7.966, -7.32, -10.253], [-4.894, -5.011, -10.261], [-4.916, -7.083, -10.209], [-6.618, -9.917, -9.403], [-3.078, -2.618, -9.391], [-3.19, -4.595, -9.333], [-3.287, -9.899, -9.276], [-6.48, -2.563, -9.321], [-3.236, -7.942, -9.394], [-6.523, -4.53, -9.24], [-6.428, -7.961, -9.21], [-3.196, -2.017, -7.537], [-3.264, -0.035, -7.512], [-3.226, -7.241, -7.539], [-6.462, -2.0, -7.471], [-6.489, -0.014, -7.434], [-3.225, -5.258, -7.473], [-6.476, -5.236, -7.42], [-6.466, -7.221, -7.432], [-4.897, -9.836, -6.545], [-8.092, -9.841, -6.53], [-4.833, -4.61, -6.538], [-1.628, -4.612, -6.517], [-4.82, -2.632, -6.561], [-1.606, -2.636, -6.526], [-8.109, -7.866, -6.533], [-4.825, -7.859, -6.529], [-1.622, -5.232, -4.649], [-8.1, -7.21, -4.68], [-4.856, -5.221, -4.661], [-4.853, -7.203, -4.679], [-8.094, -10.457, -4.659], [-4.854, -1.989, -4.697], [-4.863, -10.446, -4.668], [-1.618, -1.977, -4.679], [-3.239, -7.831, -3.74], [-3.239, -9.811, -3.74], [-6.478, -7.831, -3.74], [-6.478, -9.811, -3.74], [-6.478, -2.605, -3.74], [-6.478, -4.585, -3.74], [-3.239, -2.605, -3.74], [-3.239, -4.585, -3.74], [-6.478, -5.218, -1.87], [-6.478, -7.198, -1.87], [-3.239, -5.218, -1.87], [-3.239, -7.198, -1.87], [-6.478, -10.444, -1.87], [-3.239, -1.973, -1.87], [-3.239, -10.444, -1.87], [-6.478, -1.973, -1.87], [-8.097, -7.831, -0.935], [-8.097, -9.811, -0.935], [-4.858, -7.831, -0.935], [-4.858, -9.811, -0.935], [-4.858, -2.605, -0.935], [-4.858, -4.585, -0.935], [-1.619, -2.605, -0.935], [-1.619, -4.585, -0.935], [-4.858, -5.218, 0.935], [-4.858, -7.198, 0.935], [-1.619, -5.218, 0.935], [-8.097, -7.198, 0.935], [-4.858, -10.444, 0.935], [-1.619, -1.973, 0.935], [-8.097, -10.444, 0.935], [-4.858, -1.973, 0.935], [-6.478, -7.831, 1.87], [-6.478, -9.811, 1.87], [-3.239, -7.831, 1.87], [-3.239, -9.811, 1.87], [-3.239, -2.605, 1.87], [-3.239, -4.585, 1.87], [-6.478, -2.605, 1.87], [-6.478, -4.585, 1.87], [-3.239, -5.218, 3.74], [-3.239, -7.198, 3.74], [-6.478, -5.218, 3.74], [-6.478, -7.198, 3.74], [-3.239, -10.444, 3.74], [-6.478, -1.973, 3.74], [-6.478, -10.444, 3.74], [-3.239, -1.973, 3.74], [-4.857, -7.813, 4.7], [-4.857, -9.793, 4.619], [-8.098, -7.82, 4.698], [-8.097, -9.802, 4.636], [-1.62, -2.622, 4.661], [-1.619, -4.602, 4.695], [-4.858, -2.613, 4.672], [-4.862, -4.596, 4.695], [-1.605, -0.018, 6.446], [-4.853, -0.008, 6.478], [-8.106, -5.259, 6.557], [-4.886, -5.251, 6.558], [-1.618, -2.0, 6.53], [-4.86, -1.996, 6.547], [-4.857, -7.218, 6.582], [-8.106, -7.226, 6.583], [-6.454, -9.8, 7.343], [-3.243, -9.799, 7.362], [-3.257, -4.627, 7.502], [-3.233, -2.649, 7.475], [-6.484, -2.664, 7.473], [-6.499, -4.643, 7.549], [-6.48, -7.82, 7.565], [-3.244, -7.821, 7.586], [-3.151, -0.108, 9.1], [-6.487, -0.118, 9.121], [-3.295, -5.242, 9.34], [-3.198, -2.046, 9.335], [-6.498, -2.059, 9.324], [-6.537, -5.241, 9.42], [-6.488, -7.2, 9.426], [-3.246, -7.194, 9.463], [-8.051, -9.884, 9.926], [-4.825, -9.871, 10.101], [-4.878, -4.428, 10.336], [-1.734, -4.518, 10.399], [-4.841, -2.331, 10.483], [-8.095, -7.68, 10.644], [-1.6, -2.398, 10.575], [-4.867, -7.632, 10.673], [-8.034, -10.267, 11.554], [-4.817, -10.237, 11.748], [-4.92, -4.761, 11.993], [-1.796, -5.004, 12.033], [-6.374, -1.273, 12.445], [-6.467, -6.411, 12.509], [-3.228, -1.302, 12.501], [-3.118, -8.958, 12.677], [-6.51, -8.967, 12.716], [-3.47, -6.419, 12.809], [-6.672, -3.74, 13.186], [-3.418, -3.765, 13.466], [-4.798, 0.096, 14.673], [-7.966, -6.145, 14.806], [-1.476, -1.852, 14.71], [-4.777, -8.082, 14.745], [-0.493, 0.246, 15.412], [-3.729, -2.021, 15.29], [-6.83, -4.035, 15.567], [-3.762, -5.928, 15.33], [-6.985, -8.241, 15.407], [-2.639, -8.153, 16.391], [-5.886, -10.281, 16.328], [-5.827, -1.96, 16.321], [-2.656, -4.009, 16.288], [-5.827, -6.056, 16.401], [-3.615, -10.242, 17.959], [-3.599, -1.917, 17.933], [-6.844, -3.982, 18.023], [-3.592, -6.071, 18.002], [-6.832, -8.188, 17.978], [-5.776, -1.87, 18.788], [-2.56, -3.988, 18.802], [-5.757, -6.093, 18.883], [-2.527, -8.157, 18.861], [-5.786, -10.272, 18.813], [-7.96, -10.246, 19.678], [-1.486, -1.898, 19.682], [-4.702, -3.994, 19.722], [-7.93, -6.079, 19.719], [-4.708, -8.148, 19.724], [-5.681, -1.9, 21.241], [-2.424, -4.011, 21.323], [-5.705, -6.07, 21.402], [-2.433, -8.139, 21.369], [-5.672, -10.217, 21.296], [-4.594, -4.035, 22.239], [-7.874, -6.073, 22.321], [-4.652, -8.158, 22.23], [-7.834, -10.183, 22.162], [-1.282, -1.925, 22.254]]}}, {"contact_face": "(112)", "contact_strains_percent": [6.0, -6.4], "area_angstrom2": 67.7, "formula": "O67Pt37Si21Zn67", "electron_barrier_eV": 0.03, "hole_barrier_eV": 2.47, "interface_energy_J_per_m2": 1.01, "rough_electron_barriers_at_the_semiconductors_upper_and_lower_faces_from_the_field_in_its_middle_eV": [-0.55, 0.61], "k_mesh": [4, 4, 1], "largest_force_eV_per_angstrom": 0.102, "relaxation_settled": true, "thickest_mixed_layer_angstrom": 1.1, "contact_atoms": 58, "contact_atoms_over_3.6_angstrom_from_the_semiconductors": 34, "structure_from_the_learned_potential": {"lattice_angstrom": [[6.478, 0.0, 0.0], [0.0, 10.451, 0.0], [-2.02, 0.853, 37.482]], "species": ["Pt", "Si", "Si", "Pt", "Si", "Pt", "Pt", "Pt", "Pt", "Pt", "Si", "Pt", "Si", "Pt", "Si", "O", "Zn", "O", "O", "Zn", "O", "Zn", "Zn", "Zn", "Zn", "O", "O", "Zn", "Zn", "O", "O", "O", "O", "O", "Zn", "O", "Zn", "Zn", "Zn", "Zn", "Zn", "Zn", "O", "O", "O", "Zn", "O", "O", "O", "O", "O", "Zn", "Zn", "Zn", "Zn", "Zn", "O", "Zn", "O", "Zn", "O", "Zn", "O", "Zn", "O", "Zn", "O", "Zn", "O", "Zn", "O", "Zn", "O", "Zn", "O", "Zn", "O", "Zn", "O", "Zn", "O", "Zn", "O", "Zn", "O", "Zn", "O", "Zn", "O", "Zn", "O", "Zn", "O", "Zn", "O", "Zn", "O", "Zn", "O", "Zn", "O", "Zn", "O", "Zn", "O", "Zn", "O", "Zn", "O", "Zn", "O", "Zn", "O", "Zn", "O", "Zn", "O", "Zn", "O", "Zn", "Zn", "Zn", "O", "Zn", "O", "O", "O", "Zn", "O", "O", "Zn", "O", "Zn", "Zn", "O", "Zn", "O", "Zn", "O", "Zn", "O", "Zn", "O", "O", "Si", "O", "O", "Zn", "Zn", "Si", "Zn", "Pt", "Si", "Pt", "Pt", "Pt", "Pt", "Pt", "Si", "Si", "Pt", "Pt", "Pt", "Si", "Pt", "Pt", "Pt", "Pt", "Si", "Si", "Si", "Pt", "Pt", "Pt", "Pt", "Pt", "Pt", "Si", "Si", "Si", "Pt", "Pt", "Pt", "Pt", "Pt", "Pt", "Si", "Si", "Si", "Pt", "Pt", "Pt"], "cartesian_positions_angstrom": [[3.716, 9.158, -15.744], [5.746, 7.931, -15.538], [3.56, 1.152, -15.606], [1.469, 2.101, -15.662], [1.449, 4.569, -15.412], [5.742, 5.55, -15.471], [1.587, 7.138, -15.446], [3.671, 3.703, -15.404], [5.781, 0.511, -15.403], [6.107, 3.111, -13.97], [2.558, 8.721, -13.873], [0.28, 9.016, -13.733], [4.698, 4.991, -13.366], [2.324, 5.084, -13.225], [6.307, 0.769, -12.932], [3.32, 8.37, -12.521], [1.44, 2.954, -12.168], [5.104, 5.934, -12.086], [1.213, 0.964, -12.04], [5.197, 7.947, -12.065], [4.964, 0.809, -11.97], [4.726, 2.768, -11.967], [1.56, 7.336, -11.953], [1.694, 5.235, -10.485], [1.562, 10.417, -10.34], [1.602, 8.432, -10.28], [1.578, 3.261, -10.233], [4.912, 5.274, -10.196], [4.836, 10.42, -10.188], [4.94, 8.458, -10.186], [4.788, 3.291, -10.153], [3.171, 0.603, -9.376], [3.248, 5.865, -9.378], [0.108, 5.833, -9.372], [3.255, 7.85, -9.362], [-0.01, 0.616, -9.297], [6.456, 2.584, -9.301], [3.153, 2.58, -9.281], [0.058, 7.811, -9.238], [3.238, 5.23, -7.497], [0.034, 5.217, -7.481], [3.216, 10.444, -7.473], [3.245, 8.464, -7.488], [6.465, 3.239, -7.455], [3.219, 3.246, -7.45], [6.472, 10.448, -7.432], [0.015, 8.467, -7.414], [4.871, 5.846, -6.571], [4.833, 0.632, -6.543], [1.637, 5.856, -6.54], [1.618, 0.636, -6.527], [4.843, 2.615, -6.524], [4.852, 7.829, -6.529], [1.604, 2.614, -6.512], [1.648, 7.834, -6.515], [4.856, 0.005, -4.667], [4.857, 8.474, -4.671], [4.858, 5.237, -4.68], [4.857, 3.256, -4.667], [1.62, 0.005, -4.657], [1.623, 8.478, -4.662], [1.62, 5.234, -4.664], [1.618, 3.255, -4.66], [3.239, 7.846, -3.74], [3.239, 5.866, -3.74], [3.239, 2.62, -3.74], [3.239, 0.64, -3.74], [6.478, 7.846, -3.74], [6.478, 5.866, -3.74], [6.478, 2.62, -3.74], [6.478, 0.64, -3.74], [6.478, 0.008, -1.87], [6.478, 8.479, -1.87], [6.478, 5.233, -1.87], [6.478, 3.253, -1.87], [3.239, 0.008, -1.87], [3.239, 8.479, -1.87], [3.239, 5.233, -1.87], [3.239, 3.253, -1.87], [4.858, 7.846, -0.935], [4.858, 5.866, -0.935], [4.858, 2.62, -0.935], [4.858, 0.64, -0.935], [1.619, 7.846, -0.935], [1.619, 5.866, -0.935], [1.619, 2.62, -0.935], [1.619, 0.64, -0.935], [1.619, 0.008, 0.935], [1.619, 8.479, 0.935], [1.619, 5.233, 0.935], [1.619, 3.253, 0.935], [4.858, 0.008, 0.935], [4.858, 8.479, 0.935], [4.858, 5.233, 0.935], [4.858, 3.253, 0.935], [6.478, 7.846, 1.87], [6.478, 5.866, 1.87], [6.478, 2.62, 1.87], [6.478, 0.64, 1.87], [3.239, 7.846, 1.87], [3.239, 5.866, 1.87], [3.239, 2.62, 1.87], [3.239, 0.64, 1.87], [3.239, 0.008, 3.74], [3.239, 8.479, 3.74], [3.239, 5.233, 3.74], [3.239, 3.253, 3.74], [6.478, 0.008, 3.74], [6.478, 8.479, 3.74], [6.478, 5.233, 3.74], [6.478, 3.253, 3.74], [1.62, 7.844, 4.649], [1.615, 5.864, 4.705], [1.611, 2.6, 4.628], [1.618, 0.622, 4.686], [4.86, 7.861, 4.658], [4.858, 5.882, 4.675], [4.865, 2.596, 4.625], [4.86, 0.62, 4.678], [4.867, 5.24, 6.5], [4.881, 10.412, 6.525], [1.609, 10.423, 6.544], [1.572, 3.274, 6.499], [1.579, 5.244, 6.559], [4.881, 3.27, 6.497], [1.642, 8.431, 6.562], [4.888, 8.418, 6.597], [3.223, 2.627, 7.256], [3.256, 0.627, 7.385], [6.472, 0.67, 7.428], [3.255, 7.773, 7.434], [3.238, 5.8, 7.495], [6.466, 2.681, 7.46], [0.033, 7.765, 7.477], [6.438, 5.773, 7.585], [3.466, 4.956, 9.226], [3.24, 2.919, 9.219], [3.329, 0.831, 9.308], [0.343, 8.33, 9.323], [6.421, 0.694, 9.356], [3.093, 8.317, 9.438], [6.187, 5.18, 9.456], [0.012, 2.868, 9.5], [1.67, 0.071, 9.995], [1.624, 8.9, 10.128], [1.564, 5.209, 10.197], [4.857, 0.739, 10.427], [1.688, 3.056, 10.47], [4.952, 2.784, 10.846], [3.827, 7.881, 10.94], [6.177, 7.592, 11.207], [4.582, 5.639, 11.38], [2.166, 5.566, 11.718], [4.826, 9.731, 11.975], [1.906, 7.912, 12.245], [3.16, 3.422, 12.483], [5.714, 2.991, 13.614], [1.318, 10.102, 13.753], [5.639, 5.51, 13.666], [1.45, 2.13, 13.621], [5.83, 8.092, 13.853], [3.662, 1.132, 13.834], [1.333, 4.807, 13.853], [3.55, 9.121, 13.858], [3.537, 6.529, 13.956], [2.534, 8.161, 15.921], [4.689, 4.682, 15.817], [0.368, 1.265, 15.774], [2.493, 5.584, 15.902], [4.674, 2.154, 15.743], [0.38, 9.124, 15.764], [4.655, 9.974, 15.889], [0.3, 6.479, 15.853], [2.465, 3.036, 15.792], [1.465, 4.676, 17.906], [3.63, 1.217, 17.863], [5.788, 8.166, 17.861], [1.449, 2.1, 17.81], [3.609, 9.078, 17.919], [5.763, 5.573, 17.87], [3.585, 6.449, 17.923], [5.728, 2.995, 17.824], [1.414, 9.96, 17.824], [0.41, 1.16, 19.81], [2.582, 8.073, 19.909], [4.739, 4.655, 19.895], [0.36, 9.015, 19.908], [2.541, 5.531, 19.998], [4.718, 2.084, 19.914], [2.527, 2.981, 19.891], [4.639, 9.962, 19.974], [0.356, 6.426, 19.919]]}, "structure_relaxed_in_r2scan": {"lattice_angstrom": [[6.478, 0.0, 0.0], [0.0, 10.451, 0.0], [-2.098, 0.882, 37.456]], "species": ["Pt", "Si", "Si", "Pt", "Si", "Pt", "Pt", "Pt", "Pt", "Pt", "Si", "Pt", "Si", "Pt", "Si", "O", "Zn", "O", "O", "Zn", "O", "Zn", "Zn", "Zn", "Zn", "O", "O", "Zn", "Zn", "O", "O", "O", "O", "O", "Zn", "O", "Zn", "Zn", "Zn", "Zn", "Zn", "Zn", "O", "O", "O", "Zn", "O", "O", "O", "O", "O", "Zn", "Zn", "Zn", "Zn", "Zn", "O", "Zn", "O", "Zn", "O", "Zn", "O", "Zn", "O", "Zn", "O", "Zn", "O", "Zn", "O", "Zn", "O", "Zn", "O", "Zn", "O", "Zn", "O", "Zn", "O", "Zn", "O", "Zn", "O", "Zn", "O", "Zn", "O", "Zn", "O", "Zn", "O", "Zn", "O", "Zn", "O", "Zn", "O", "Zn", "O", "Zn", "O", "Zn", "O", "Zn", "O", "Zn", "O", "Zn", "O", "Zn", "O", "Zn", "O", "Zn", "O", "Zn", "O", "Zn", "Zn", "Zn", "O", "Zn", "O", "O", "O", "Zn", "O", "O", "Zn", "O", "Zn", "Zn", "O", "Zn", "O", "Zn", "O", "Zn", "O", "Zn", "O", "O", "Si", "O", "O", "Zn", "Zn", "Si", "Zn", "Pt", "Si", "Pt", "Pt", "Pt", "Pt", "Pt", "Si", "Si", "Pt", "Pt", "Pt", "Si", "Pt", "Pt", "Pt", "Pt", "Si", "Si", "Si", "Pt", "Pt", "Pt", "Pt", "Pt", "Pt", "Si", "Si", "Si", "Pt", "Pt", "Pt", "Pt", "Pt", "Pt", "Si", "Si", "Si", "Pt", "Pt", "Pt"], "cartesian_positions_angstrom": [[3.69, 9.18, -15.744], [5.746, 8.026, -15.544], [3.59, 1.198, -15.616], [1.473, 2.104, -15.62], [1.41, 4.582, -15.404], [5.726, 5.607, -15.486], [1.568, 7.17, -15.483], [3.649, 3.732, -15.446], [5.796, 0.486, -15.396], [6.093, 3.142, -13.956], [2.602, 8.614, -13.873], [0.316, 8.994, -13.673], [4.685, 5.031, -13.378], [2.322, 5.105, -13.227], [6.298, 0.778, -12.963], [3.339, 8.358, -12.492], [1.406, 2.981, -12.171], [5.15, 5.936, -12.081], [1.206, 0.984, -12.056], [5.206, 7.944, -12.036], [4.963, 0.848, -11.979], [4.708, 2.8, -11.974], [1.521, 7.353, -11.924], [1.714, 5.246, -10.53], [1.555, 10.425, -10.383], [1.605, 8.455, -10.237], [1.572, 3.278, -10.228], [4.917, 5.284, -10.216], [4.839, 10.425, -10.224], [4.933, 8.467, -10.151], [4.788, 3.299, -10.14], [3.168, 0.609, -9.386], [3.255, 5.868, -9.369], [0.119, 5.837, -9.371], [3.25, 7.851, -9.359], [-0.011, 0.626, -9.299], [6.456, 2.591, -9.311], [3.15, 2.586, -9.299], [0.056, 7.813, -9.236], [3.238, 5.226, -7.516], [0.038, 5.217, -7.505], [3.215, 10.448, -7.503], [3.244, 8.47, -7.463], [6.465, 3.242, -7.443], [3.215, 3.244, -7.443], [6.472, 10.448, -7.455], [0.014, 8.472, -7.391], [4.874, 5.846, -6.567], [4.831, 0.633, -6.545], [1.639, 5.855, -6.535], [1.618, 0.635, -6.527], [4.841, 2.615, -6.535], [4.851, 7.828, -6.533], [1.603, 2.612, -6.52], [1.646, 7.832, -6.518], [4.855, 0.005, -4.684], [4.856, 8.475, -4.658], [4.859, 5.235, -4.695], [4.857, 3.254, -4.659], [1.621, 0.004, -4.673], [1.622, 8.478, -4.648], [1.62, 5.231, -4.677], [1.618, 3.253, -4.651], [3.239, 7.846, -3.74], [3.239, 5.866, -3.74], [3.239, 2.62, -3.74], [3.239, 0.64, -3.74], [6.478, 7.846, -3.74], [6.478, 5.866, -3.74], [6.478, 2.62, -3.74], [6.478, 0.64, -3.74], [6.478, 0.008, -1.87], [6.478, 8.479, -1.87], [6.478, 5.233, -1.87], [6.478, 3.253, -1.87], [3.239, 0.008, -1.87], [3.239, 8.479, -1.87], [3.239, 5.233, -1.87], [3.239, 3.253, -1.87], [4.858, 7.846, -0.935], [4.858, 5.866, -0.935], [4.858, 2.62, -0.935], [4.858, 0.64, -0.935], [1.619, 7.846, -0.935], [1.619, 5.866, -0.935], [1.619, 2.62, -0.935], [1.619, 0.64, -0.935], [1.619, 0.008, 0.935], [1.619, 8.479, 0.935], [1.619, 5.233, 0.935], [1.619, 3.253, 0.935], [4.858, 0.008, 0.935], [4.858, 8.479, 0.935], [4.858, 5.233, 0.935], [4.858, 3.253, 0.935], [6.478, 7.846, 1.87], [6.478, 5.866, 1.87], [6.478, 2.62, 1.87], [6.478, 0.64, 1.87], [3.239, 7.846, 1.87], [3.239, 5.866, 1.87], [3.239, 2.62, 1.87], [3.239, 0.64, 1.87], [3.239, 0.008, 3.74], [3.239, 8.479, 3.74], [3.239, 5.233, 3.74], [3.239, 3.253, 3.74], [6.478, 0.008, 3.74], [6.478, 8.479, 3.74], [6.478, 5.233, 3.74], [6.478, 3.253, 3.74], [1.621, 7.842, 4.662], [1.614, 5.862, 4.696], [1.609, 2.597, 4.64], [1.619, 0.62, 4.679], [4.859, 7.858, 4.673], [4.859, 5.879, 4.67], [4.867, 2.594, 4.64], [4.86, 0.618, 4.669], [4.861, 5.244, 6.518], [4.881, 10.407, 6.536], [1.611, 10.416, 6.556], [1.559, 3.275, 6.491], [1.577, 5.244, 6.573], [4.879, 3.272, 6.493], [1.649, 8.427, 6.554], [4.886, 8.415, 6.594], [3.215, 2.623, 7.257], [3.258, 0.626, 7.378], [6.474, 0.678, 7.415], [3.256, 7.774, 7.471], [3.231, 5.801, 7.5], [6.459, 2.688, 7.487], [0.033, 7.759, 7.492], [6.435, 5.768, 7.592], [3.436, 4.942, 9.251], [3.201, 2.917, 9.197], [3.324, 0.848, 9.327], [0.355, 8.358, 9.302], [6.424, 0.666, 9.354], [3.119, 8.354, 9.435], [6.18, 5.187, 9.49], [-0.004, 2.881, 9.5], [1.676, 0.073, 9.988], [1.63, 8.9, 10.134], [1.552, 5.196, 10.221], [4.869, 0.732, 10.415], [1.671, 3.055, 10.479], [4.964, 2.734, 10.907], [3.855, 7.891, 10.943], [6.198, 7.558, 11.275], [4.557, 5.648, 11.379], [2.152, 5.59, 11.746], [4.864, 9.71, 11.981], [1.936, 7.941, 12.236], [3.122, 3.406, 12.46], [5.727, 2.999, 13.588], [1.346, 10.096, 13.798], [5.658, 5.524, 13.62], [1.455, 2.111, 13.683], [5.841, 8.086, 13.892], [3.689, 1.114, 13.8], [1.344, 4.808, 13.853], [3.565, 9.101, 13.871], [3.544, 6.525, 13.966], [2.538, 8.177, 15.928], [4.716, 4.669, 15.766], [0.371, 1.252, 15.811], [2.525, 5.572, 15.906], [4.685, 2.146, 15.716], [0.386, 9.137, 15.792], [4.665, 9.979, 15.882], [0.336, 6.462, 15.848], [2.478, 3.028, 15.788], [1.462, 4.691, 17.885], [3.63, 1.239, 17.849], [5.804, 8.158, 17.834], [1.446, 2.122, 17.8], [3.642, 9.094, 17.912], [5.754, 5.567, 17.854], [3.592, 6.464, 17.907], [5.716, 3.02, 17.82], [1.44, 9.955, 17.862], [0.384, 1.221, 19.778], [2.543, 8.14, 19.867], [4.719, 4.698, 19.896], [0.318, 9.037, 19.879], [2.518, 5.564, 19.966], [4.696, 2.115, 19.905], [2.519, 3.024, 19.862], [4.631, 10.005, 19.958], [0.34, 6.46, 19.911]]}}], "notes_on_the_results": {"notes": ["at electron barriers under 0.37 eV the Fermi level is inside r²SCAN's own conduction band, whose electrons may hold the barrier up", "the search could add or remove atoms at the chemical potentials given, as if from a reservoir, and the interface energy includes what that gained; had the two crystals been their only source, with pure elements left over, the same cells would give 1.35 J/m², or less if those elements reacted in turn", "the learned potential has this contact's own cell up to 4% from r²SCAN's, so its choice of cells, and the strain energy that the interface energy rests on, are less sure"]}, "run_times": ["structure search with the learned potential PET-MAD, 4 runs (179 to 195 atoms): 1,001 to 1,236 s each on 16 vCPUs (AMD EPYC).", "r²SCAN relaxation in our DFT code, 3 runs (179 to 195 atoms): 141 to 268 s each on 16 vCPUs (AMD EPYC, Intel Xeon).", "r²SCAN single point in our DFT code (179 atoms): 457 s on 16 vCPUs (AMD EPYC).", "r²SCAN single point in our DFT code, 2 runs (192 to 195 atoms): 381 to 472 s each on 16 vCPUs (AMD EPYC, Intel Xeon)."]}